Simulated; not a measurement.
{"formula": "TiSe5", "space_group": "Cmcm", "property": "phonon spectrum", "method": {"name": "harmonic phonons by finite displacements in r²SCAN+rVV10", "program": "The DFT code for the forces and phonopy 4.13 for the interpolation, with our own scripts for the force constants and sums", "known_error": "In our tests on crystals that r²SCAN makes metals without moments, the entropy at 298 K was typically 2% from the measured one and at worst 13% too low (13 crystals), the highest optical frequency at Γ, without any longitudinal shift, typically 4% and at worst 14% (14), and the zone's boundary wasn't tested."}, "notes": ["The force constants are from frozen waves at 14 distinct wavevectors, on a superlattice that is at least 14 Å across.", "The k-mesh stands for a supercell 42 Å across, and not the 48 or more that we aim at in a metal, to keep within our limits on one calculation's memory and time. The softest waves were calculated again with more k-points.", "The electrons are smeared by 0.15 eV, which weakens any anomaly that comes from the Fermi surface.", "The sums over the modes are given whether or not the crystal survives to each temperature, and leave out anharmonicity, thermal expansion and the electrons' part.", "The k-points can move a metal's low modes far: in our tests a denser mesh raised one by half in one metal, and made a large imaginary one real in another.", "An instability that the Fermi surface causes between the calculated wavevectors could be missed, as could a weak one to a uniform strain.", "The Debye temperature is that of a Debye spectrum with the same mean frequency, and can lie far from the usual one, which rests on the sound waves.", "The dispersion's lines are in the reciprocal axes of the conventional cell, and run from Γ up to the wave that doubles the primitive cell. A point with * is interpolated, which is least sure for the lowest branches, and can make a real mode imaginary.", "Wavevectors q are in the reciprocal axes of the conventional cell. After ≡ comes the shortest equivalent one."], "caution": "Some of these results are doubtful; see the notes after them.", "values": {"has_imaginary_modes": null, "highest_frequency_cm-1": 350, "optical_frequencies_at_gamma_cm-1": [29, 53, 55, 61, 64, 70, 72, 80, 94, 102, 106, 112, 112, 112, 132, 136, 138, 143, 168, 168, 169, 174, 176, 219, 236, 252, 252, 283, 285, 296, 304, 341, 346], "frequencies_at_zone_boundary_cm-1": {"q = (1, 0, 0) ≡ (0, 1, 0)": [7, 18, 28, 44, 59, 61, 64, 68, 73, 74, 82, 94, 98, 106, 109, 109, 109, 131, 137, 139, 145, 162, 164, 168, 175, 176, 220, 236, 251, 251, 284, 285, 297, 305, 343, 350], "q = (0, 0, 1/2)": [13, 13, 35, 35, 53, 53, 70, 70, 70, 70, 93, 93, 116, 116, 127, 127, 133, 133, 142, 142, 147, 147, 168, 168, 176, 176, 228, 228, 251, 251, 283, 283, 301, 301, 343, 343], "q = (1, 0, 1/2) ≡ (0, 1, 1/2)": [36, 36, 38, 38, 57, 57, 71, 71, 72, 72, 93, 93, 114, 114, 125, 125, 131, 131, 143, 143, 147, 147, 163, 163, 176, 176, 228, 228, 252, 252, 283, 283, 303, 303, 345, 345], "q = (1/2, 1/2, 0)": [66, 68, 85, 86, 100, 100, 100, 101, 107, 109, 119, 121, 134, 134, 148, 148, 148, 148, 149, 150, 157, 158, 166, 167, 184, 184, 194, 195, 265, 265, 268, 268, 276, 276, 325, 325], "q = (1/2, 1/2, 1/2)": [66, 66, 89, 89, 93, 93, 104, 104, 109, 109, 118, 118, 132, 132, 147, 147, 148, 148, 149, 149, 158, 158, 168, 168, 183, 183, 195, 195, 265, 265, 267, 267, 276, 276, 325, 325]}, "dispersion_cm-1": {"(ζ, 0, 0)": {"ζ = 0": [0, 0, 0, 29, 53, 55, 61, 64, 70, 72, 80, 94, 102, 106, 112, 112, 112, 132, 136, 138, 143, 167, 168, 169, 174, 176, 219, 236, 252, 252, 283, 285, 296, 304, 341, 346], "ζ = 1/2": [66, 68, 85, 87, 100, 100, 100, 101, 107, 109, 119, 121, 134, 135, 147, 148, 148, 148, 149, 150, 157, 158, 166, 167, 184, 184, 194, 195, 265, 265, 268, 268, 276, 276, 325, 325], "ζ = 1": [7, 18, 28, 44, 59, 61, 64, 68, 73, 74, 82, 94, 98, 106, 109, 109, 109, 131, 137, 139, 145, 162, 164, 168, 175, 176, 220, 236, 251, 251, 284, 285, 297, 305, 343, 350]}, "(0, ζ, 0)": {"ζ = 0": [0, 0, 0, 29, 53, 55, 61, 64, 70, 72, 80, 94, 102, 106, 112, 112, 112, 132, 136, 138, 143, 167, 168, 169, 174, 176, 219, 236, 252, 252, 283, 285, 296, 304, 341, 346], "ζ = 1/2": [6, 13, 29, 30, 57, 61, 61, 64, 72, 74, 80, 94, 100, 106, 110, 111, 111, 132, 136, 138, 144, 165, 167, 168, 174, 176, 219, 236, 252, 252, 284, 285, 297, 305, 343, 348], "ζ = 1": [7, 18, 28, 44, 59, 61, 64, 68, 73, 74, 82, 94, 98, 106, 109, 109, 109, 131, 137, 139, 145, 162, 164, 168, 175, 176, 220, 236, 251, 251, 284, 285, 297, 305, 343, 350]}, "(0, 0, ζ)": {"ζ = 0": [0, 0, 0, 29, 53, 55, 61, 64, 70, 72, 80, 94, 102, 106, 112, 112, 112, 132, 136, 138, 143, 167, 168, 169, 174, 176, 219, 236, 252, 252, 283, 285, 296, 304, 341, 346], "ζ = 1/4*": [1, 20, 22, 33, 46, 59, 62, 67, 68, 86, 90, 94, 99, 114, 114, 118, 122, 132, 139, 141, 143, 164, 168, 169, 174, 176, 222, 234, 252, 252, 283, 284, 298, 303, 342, 345], "ζ = 1/2": [13, 13, 35, 35, 53, 53, 70, 70, 70, 70, 93, 93, 116, 116, 127, 127, 133, 133, 142, 142, 147, 147, 168, 168, 176, 176, 228, 228, 251, 251, 283, 283, 301, 301, 343, 343]}}, "density_of_states": {"bin_width_cm-1": 20, "percent_of_modes": [1, 3, 4, 9, 9, 11, 10, 13, 12, 5, 2, 1, 4, 5, 7, 1, 5, 1]}, "mean_frequency_cm-1": 160, "mean_frequency_by_element_cm-1": {"Ti": 257, "Se": 141}, "debye_temperature_of_the_mean_frequency_K": 307, "widest_gap_cm-1": 15, "branch_groups": [{"branches": 28, "range_cm-1": [0, 236], "kinetic_energy_percent": {"Se": 97}}, {"branches": 6, "range_cm-1": [251, 305], "kinetic_energy_percent": {"Ti": 72, "Se": 28}}, {"branches": 2, "range_cm-1": [320, 350], "kinetic_energy_percent": {"Se": 60, "Ti": 40}}], "zero_point_energy_meV_per_atom": 29.8, "vibrational_free_energy_meV_per_atom": {"50 K": 29, "100 K": 24, "200 K": 3, "298 K": -29, "600 K": -170, "1000 K": -416}, "vibrational_entropy_J_per_K_mol_atoms": {"50 K": 4.6, "100 K": 13.1, "200 K": 26.6, "298 K": 35.8, "600 K": 52.6, "1000 K": 65.3}, "isochoric_heat_capacity_J_per_K_mol_atoms": {"50 K": 8.3, "100 K": 16.4, "200 K": 21.9, "298 K": 23.5, "600 K": 24.6, "1000 K": 24.8}, "isochoric_specific_heat_at_298_K_J_per_g_K": 0.318, "mean_on_site_force_constant_N_per_m": {"Ti": 202, "Se": 113}, "rms_displacement_along_one_axis_at_298_K_Å": null, "rms_displacement_along_one_axis_at_0_K_Å": null, "rms_displacement_by_axis_at_298_K_Å": null}, "structure": {"cell": {"a": 3.565, "b": 13.451, "c": 12.183}, "sites": [["Ti", "4c", 0, 0.1819, 0.25], ["Se", "4c", 0, 0.8249, 0.25], ["Se", "8f", 0, 0.284, 0.0634], ["Se", "8f", 0, 0.4314, 0.6543]], "relaxed_in": "r²SCAN+rVV10", "starting_structure": "a calculated one, made by putting other elements into a structure from the Materials Project or the Crystallography Open Database and relaxing it with the learned potential PET-OMat"}, "ground_state": {"method": "r²SCAN+rVV10", "program": "dft", "energy_above_hull_meV_per_atom": 4, "magnetic_order": "none"}, "notes_on_the_results": {"notes": ["The mode of 7 cm⁻¹ at the zone-boundary point q = (1, 0, 0) ≡ (0, 1, 0) is within the calculation's noise of zero, and so might be imaginary.", "The zone's boundary is listed only where a wave doubles the cell. The softest mode there has 89% of its kinetic energy on Se and 11% on Ti, and moves the atoms mostly along c. Se moves furthest.", "A mode at Γ or on the zone's boundary is too soft, beside the calculation's noise, to be sure of its frequency or that it's real, so the displacements are unsettled and may be far off, and the sums at 50 to 200 K are less sure than the rest.", "It's calculated as a metal, without LO–TO splitting, so if the real crystal has a gap, the top of each band of modes may be too low.", "The remaining notes are on the crystal's structure and ground state.", "The ground state's bands, in r²SCAN+rVV10, touch or overlap only slightly, and that functional can close a real gap."]}, "run_times": {"this_property": ["r²SCAN+rVV10 single point, 54 runs: from 16 s (12 atoms, 192 k-points) to 4.5 min (24 atoms, 256 k-points) on 16 vCPUs (AMD EPYC), summing to 99 min.", "r²SCAN+rVV10 single point, 69 runs: from 42 s (24 atoms, 96 k-points) to 2.9 min (48 atoms, 48 k-points) on 16 vCPUs, summing to 1.8 h.", "phonopy, phonon spectrum and thermal properties from given force constants (12 atoms): 2 s on 4 vCPUs (Intel Xeon).", "phonopy, phonon density of states from given force constants (12 atoms): 2 s on 4 vCPUs (Intel Xeon).", "phonopy, phonon dispersion from given force constants (12 atoms): 1 s on 4 vCPUs (Intel Xeon).", "Together these used 56 vCPU-hours."]}}